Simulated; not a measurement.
{"material": "FeGe on 3C-SiC(001)", "family": "contacts to silicon carbide", "design": {"semiconductor": "3C-SiC", "face": "(001)", "contact": "FeGe"}, "method": "Our DFT code. The contact is strained by up to 7% to fit the semiconductor's face, in up to eight orientations. For each, the learned potential PET-MAD searches where the two crystals end and how their outer atoms lie. Cells are ranked by its interface energy plus its energy for straining 1 nm of the contact. The lowest four, of those within 0.4 J/m² of the lowest, are relaxed in r²SCAN with PAW at 480 eV. Each alternates semiconductor and contact, with no vacuum and two interfaces, which are searched separately. Unless the face is polar, its barrier is the mean of the two. The electrostatic potential in the semiconductor's middle places the bulk's HSE06 band edges against r²SCAN's Fermi level, and the result is the mean over the cells. A cell's k-mesh is shifted to leave out the zone's centre and its other high-symmetry points, so that r²SCAN's narrow gap holds the Fermi level back less. VASP supplied the edges' small steps from the k-mesh to the true extrema, and the valence edge's rise by spin–orbit coupling.", "check_against_measurements": {"summary": "This method failed its comparison with measurements on such contacts. Against 8 published barriers of cleanly laid or reacted contacts on bare 6H-SiC, it was 0.39 eV off (root mean square), and 0.18 eV too high on average. Seven more, on oxygen-covered 3C-SiC, were 0.71 eV too low. Over all 15, the difference between two contacts was 0.51 eV off, which is worse than the 0.41 eV of predicting none, and had the right sign in only 12 of 23 pairs that differ by 0.2 eV or more. Most compounds, and interface energies, are unchecked. The calculated gaps are 0.11 to 0.14 eV under the measured ones in Hara's thesis (Kyoto University). So these values are this method's, and aren't known to be a real contact's.", "properties": {}}, "no_result": "2 of its 2 cells gave no result, as their electrons didn't reach self-consistency, their distances or energies were impossible, or their runs were lost.", "run_times": ["structure search with the learned potential PET-MAD, 2 runs (152 atoms): 684 to 783 s each on 16 vCPUs (AMD EPYC)."]}